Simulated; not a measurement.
{"formula": "Hf2W3Si4", "space_group": "P2_1/c", "property": "plasma frequency and Fermi velocity", "method": {"name": "r²SCAN", "program": "The DFT code and BoltzTraP2 26.3.1", "known_error": "In our tests on 28 metals, its plasma frequencies missed the measured ones by 13% in the median and were mostly too high, most of all in the magnets Fe and FeSn, at 1.7 and 2.6 times the measured."}, "notes": ["BoltzTraP2 interpolated the bands from 4515 irreducible k-points. The sums over the Fermi surface are at 300 K, without spin–orbit coupling. The plasma frequency is Drude's, unscreened. All electrons are taken to have one mean free path λ, which isn't calculated. Correlations that make electrons heavier are left out."], "caution": "The crystal's structure or ground state is in some doubt; see the notes after the results.", "values": {"plasma_frequency_eV": 3.28, "rms_fermi_velocity_1e5_m_per_s": 3.5, "resistivity_times_mean_free_path_1e-16_ohm_m2": 17.0, "lowest_plasma_frequency_eV": 2.99, "highest_plasma_frequency_eV": 3.53, "resistivity_times_mean_free_path_along_best_axis_1e-16_ohm_m2": 15.3, "resistivity_times_mean_free_path_along_worst_axis_1e-16_ohm_m2": 20.5}, "structure": {"cell": {"a": 6.663, "b": 6.71, "c": 6.554, "beta": 109.17}, "sites": [["Hf", "4e", 0.3094, 0.1681, 0.439], ["W", "2a", 0, 0, 0], ["W", "4e", 0.2572, 0.6622, 0.25], ["Si", "4e", 0.0006, 0.1317, 0.6307], ["Si", "4e", 0.4162, 0.5417, 0.6398]], "relaxed_in": "r²SCAN", "starting_structure": "a calculated one from the Alexandria database"}, "ground_state": {"method": "r²SCAN", "program": "dft", "energy_above_hull_meV_per_atom": 37, "magnetic_order": "none"}, "notes_on_the_results": {"notes": ["The plasma frequency is 3.53 eV at 9° from c, 3.30 along b and 2.99 at 9° from the normal to the bc plane, with a root mean square of 3.28. On their own k-mesh, these sums have 0.52 states per eV and atom at the Fermi level.", "The resistivity times λ is 15.3 × 10⁻¹⁶ Ω m² at 10° from c, 16.1 along b and 20.5 at 10° from the normal to the bc plane, with a harmonic mean of 17.0.", "The remaining notes are on the crystal's structure and ground state.", "Another structure of this formula, one built by analogy with a form of Hf₂Mo₃Si₄, in space group Pnma, lies 20 meV per atom below the crystal."]}, "run_times": {"this_property": ["r²SCAN single point with band energies, 13 runs (18 atoms, 150 k-points): from 28 s (bands at 87 k-points) to 1.8 min (bands at 1,129 k-points) on 16 vCPUs (Intel Xeon), summing to 14 min.", "BoltzTraP2, band interpolation and Boltzmann transport, 4 runs (18 atoms, 9 bands): from 3 s (87 irreducible k-points) to 12 s (1,595 irreducible k-points) on 4 vCPUs (Intel Xeon), summing to 24 s.", "BoltzTraP2, band interpolation and Boltzmann transport (18 atoms, 9 bands, 4,515 irreducible k-points): 45 s on 32 vCPUs (AMD EPYC).", "Together these used 4.2 vCPU-hours."]}}